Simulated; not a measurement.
{"formula": "Rb3TcO3", "space_group": "Cmcm", "property": "relaxed structure and formation energy", "method": {"name": "r²SCAN", "program": "dft", "known_error": "On oxides and halides in our tests, it missed measured formation enthalpies by 0.07 eV per atom and volumes by 1% on average. Its competing phases and elements may have used any of our builds. Put on one zero, their energies agreed within 0.13 meV per atom in nine of ten, but about one magnetic run in fifty ended in another state."}, "notes": ["The hull is built from a list of measured and predicted phases of these elements, in the same method. Most of those were relaxed by a learned potential and then loosely by DFT, which in a few left the potential's cell as it was.", "In our tests the cohesive energies of 22 transition metals missed by 0.4 eV per atom on average, and a compound carries its elements' errors in proportion.", "The density takes Tc's mass number as 98.", "A label such as Rb1 counts that element's sites, in the structure's order.", "The formation energy is relative to bcc Rb, hcp Tc and O₂ molecules.", "Technetium has no stable isotope, so this crystal is radioactive.", "r²SCAN can choose the wrong magnetic order, or give one to a crystal that really has none."], "caution": "Some of these results are doubtful; see the notes after them.", "values": {"formation_energy_eV_per_atom": -1.507, "energy_above_hull_meV_per_atom": 0, "cohesive_energy_eV_per_atom": 3.94, "band_gap_eV": 1.84, "gap_is_direct": true, "least_direct_gap_eV": 1.84, "density_g_per_cm3": 4.13, "volume_Å3_per_atom": 23.11, "magnetic_order": "antiferromagnetic", "kind_of_order_is_decided_in_this_method": true, "net_moment_μB_per_formula_unit": 0.0, "dimensions_of_bonding": 3, "is_polar": false, "nearest_neighbours_Å": {"Tc–O": 1.83, "Rb–O": 2.84}, "neighbours": {"Rb1": "5 O (1 at 2.85, 2 at 2.97 and 2 at 3.11 Å) [RbO₅ square pyramid]", "Rb2": "5 O at 2.84 to 3.24 Å", "Tc": "3 O (2 at 1.83 and 1 at 1.84 Å) [TcO₃ trigonal plane]", "O1": "1 Tc at 1.84 Å and 5 Rb (2 at 2.84, 1 at 2.85 and 2 at 2.97 Å)", "O2": "1 Tc at 1.83 Å and 5 Rb at 2.85 to 3.24 Å"}, "shortest_distances_of_other_pairs_Å": {"Rb–Tc": 3.54, "Rb–Rb": 3.76}, "lowest_mixture_of_other_formulas": [{"formula": "Rb5Tc2O6", "space_group": "C2/c", "share_of_atoms": 0.929, "formation_energy_eV_per_atom": -1.609, "structure_is_by_analogy": true}, {"formula": "Rb", "share_of_atoms": 0.071}], "energy_above_that_mixture_meV_per_atom": -14}, "structure": {"cell": {"a": 9.413, "b": 11.673, "c": 5.889}, "sites": [["Rb", "4c", 0, 0.1071, 0.25], ["Rb", "8g", 0.1995, 0.3879, 0.25], ["Tc", "4c", 0, 0.705, 0.25], ["O", "4c", 0, 0.8627, 0.25], ["O", "8g", 0.1714, 0.6307, 0.25]], "relaxed_in": "r²SCAN", "before_relaxation": {"source": "a calculated one from the Alexandria database", "space_group": "P2_1/m", "cell": {"a": 7.544, "b": 5.917, "c": 7.864, "beta": 99.79}, "sites": [["Rb", "2e", 0.1021, 0.25, 0.2962], ["Rb", "2e", 0.6422, 0.25, 0.4285], ["Rb", "2e", 0.6722, 0.25, 0.9267], ["Tc", "2e", 0.1948, 0.25, 0.7818], ["O", "2e", 0.2926, 0.25, 0.0134], ["O", "2e", 0.3549, 0.25, 0.6254], ["O", "2e", 0.9488, 0.25, 0.7033]]}}, "notes_on_the_results": {"notes": ["DFT reaches this structure both by itself and after a learned potential has taken the relaxation's first steps. No distortion of lower symmetry was looked for, except any that an order of spins or orbitals brings, so the crystal may be unstable against one.", "The crystal's relaxation began in space group P2_1/m with 14 atoms in the primitive cell, and ended within 0.03 Å of the higher symmetry of space group Cmcm.", "Another structure of this formula, one from Alexandria in space group P2_1/m, is level with the crystal, and has nearly the same volume.", "The band gap is direct, at the zone-boundary point k = (0.5, 0.5, 0). The conduction bands are as low at the zone-boundary point k = (0, 1, 0.5), to within 0.01 eV. Here k is in the reciprocal axes of the conventional cell.", "Without a U, the gap in r²SCAN of a compound with moments on an open d shell can be several times too narrow."]}, "run_times": {"relaxation_and_ground_state": ["The learned potential PET-MAD, first guess at the structure, which DFT may not use (14 atoms): 11 s on 4 vCPUs (AMD EPYC).", "r²SCAN single point, 7 runs (14 atoms): from 9 s (32 k-points, light settings) to 20 s (32 k-points, spin-polarised, light settings) on 4 vCPUs (Intel Xeon), summing to 1.8 min.", "r²SCAN single point, 5 runs (28 atoms, spin-polarised, light settings): from 4 s to 13 s (both of those: 16 k-points) on 16 vCPUs, summing to 39 s.", "r²SCAN relaxation, 10 runs (14 atoms): from 6 s (24 k-points, spin-polarised, 2 steps) to 28 s (32 k-points, spin-polarised, 7 steps) on 16 vCPUs, summing to 2.2 min.", "r²SCAN single point with band energies, 2 runs (14 atoms, 120 k-points, spin-polarised): 17 s (bands at 60 k-points) and 18 s (bands at 93 k-points) on 16 vCPUs (AMD EPYC).", "Together these used 64 vCPU-minutes."]}}